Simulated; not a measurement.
{"series": "Ions by the loss of OMe from MO(OMe), in the gas", "what_changes": "the central atom, M", "about": "These values are gathered from the members' own records, and the series may have further members that aren't given here. A pair of members is compared in the methods that have both. The methods disagree on it if two put it in opposite orders, each by more than any stated margin, and it's otherwise too close to tell if one is within that margin. Signs are counted likewise. A percentage is null where the mean size is within the margin. Agreement between methods doesn't show that they're right.", "quantities": [{"quantity": "the threshold at 0 K of dissociative attachment, with the electron on what is lost, in eV", "methods_and_checks": ["A threshold is the least energy that an electron has to bring for the parts at rest, with no barrier or resonance calculated, and a negative one means that the step gives out energy. Single points in PySCF, in a triple-zeta basis with diffuse functions (quadruple zeta for CCSD(T)), on ωB97X-D3(BJ) structures, with a shared spin–orbit shift and, unless the value is vertical, zero-point energy. A member may never have been made. Each ion has the lowest form that any start reached. Other isomers weren't searched for, and may lie lower. Thresholds of attachment aren't checked against measurements."], "members": [{"member": "e⁻ + VO(OMe) → VO + OCH3⁻", "ωB97M-V": 2.55, "PBE0-D3(BJ)": 2.34, "r²SCAN-D4": 2.28, "B2GP-PLYP-D3(BJ)": 2.5, "CCSD(T)": 2.56}, {"member": "e⁻ + NbO(OMe) → NbO + OCH3⁻", "ωB97M-V": 2.71, "PBE0-D3(BJ)": 2.59, "r²SCAN-D4": 2.69, "B2GP-PLYP-D3(BJ)": 2.76, "CCSD(T)": 2.69}, {"member": "e⁻ + TaO(OMe) → TaO + OCH3⁻", "note": "In ωB97M-V, TaO(OMe) is a mixture of spins (⟨S²⟩ is 0.18, against 0.00 for a pure singlet), and no energy is corrected for that.", "ωB97M-V": 3.08, "PBE0-D3(BJ)": 3.2, "r²SCAN-D4": 3.25, "B2GP-PLYP-D3(BJ)": 3.12, "CCSD(T)": 3.11}, {"member": "e⁻ + MoO(OMe) → MoO + OCH3⁻", "ωB97M-V": 2.99, "PBE0-D3(BJ)": 2.95, "r²SCAN-D4": 2.97, "B2GP-PLYP-D3(BJ)": 3.15, "CCSD(T)": 3.08}, {"member": "e⁻ + WO(OMe) → WO + OCH3⁻", "note": "The methods disagree on the spin of WO: the singlet is lower in r²SCAN-D4, by up to 0.03 eV. The relaxed WO is taken as the triplet in every method.", "ωB97M-V": 2.82, "PBE0-D3(BJ)": 3.12, "r²SCAN-D4": 3.33, "B2GP-PLYP-D3(BJ)": 2.94, "CCSD(T)": 2.79}, {"member": "e⁻ + ReO(OMe) → ReO + OCH3⁻", "note": "The methods disagree on the spin of ReO: the doublet is lower in r²SCAN-D4, by up to 0.04 eV. The relaxed ReO is taken as the quartet in every method. The methods disagree on the spin of ReO: the sextet is lower in PBE0-D3(BJ) and r²SCAN-D4, by up to 0.15 eV. The relaxed ReO is taken as the quartet in every method. Its own record has more doubts.", "ωB97M-V": 3.16, "PBE0-D3(BJ)": 3.21, "r²SCAN-D4": 3.31, "B2GP-PLYP-D3(BJ)": 3.3, "CCSD(T)": 3.09}, {"member": "e⁻ + PO(OMe) → PO + OCH3⁻", "ωB97M-V": 2.86, "PBE0-D3(BJ)": 2.77, "r²SCAN-D4": 2.73, "B2GP-PLYP-D3(BJ)": 2.77, "CCSD(T)": 2.78}], "agreement": {"margin": 0.05, "all methods": {"on_each_member's_sign": {"agree": 7, "disagree": 0}, "on_each_pair's_order": {"agree": 13, "disagree": 2, "too_close_to_tell": 6}}, "PBE0-D3(BJ) against ωB97M-V": {"on_each_member's_sign": {"agree": 7, "disagree": 0}, "on_each_pair's_order": {"agree": 18, "disagree": 1, "too_close_to_tell": 2}, "mean_difference": 0.00143, "mean_absolute_difference_as_percent_of_the_mean_size": 4.6, "mean_absolute_difference_in_changes_between_members_as_percent_of_their_mean_size": 78.5}, "r²SCAN-D4 against ωB97M-V": {"on_each_member's_sign": {"agree": 7, "disagree": 0}, "on_each_pair's_order": {"agree": 16, "disagree": 2, "too_close_to_tell": 3}, "mean_difference": 0.0557, "mean_absolute_difference_as_percent_of_the_mean_size": 6.3, "mean_absolute_difference_in_changes_between_members_as_percent_of_their_mean_size": 113.5}, "B2GP-PLYP-D3(BJ) against ωB97M-V": {"on_each_member's_sign": {"agree": 7, "disagree": 0}, "on_each_pair's_order": {"agree": 18, "disagree": 0, "too_close_to_tell": 3}, "mean_difference": 0.0529, "mean_absolute_difference_as_percent_of_the_mean_size": 3.2, "mean_absolute_difference_in_changes_between_members_as_percent_of_their_mean_size": 44.2}, "CCSD(T) against ωB97M-V": {"on_each_member's_sign": {"agree": 7, "disagree": 0}, "on_each_pair's_order": {"agree": 17, "disagree": 0, "too_close_to_tell": 4}, "mean_difference": -0.01, "mean_absolute_difference_as_percent_of_the_mean_size": 1.6, "mean_absolute_difference_in_changes_between_members_as_percent_of_their_mean_size": 27.4}}}, {"quantity": "the threshold at 0 K of dissociative ionisation, in eV", "methods_and_checks": ["A threshold is the least energy that an electron has to bring for the parts at rest, with no barrier or resonance calculated, and a negative one means that the step gives out energy. Single points in PySCF, in a triple-zeta basis with diffuse functions (quadruple zeta for CCSD(T)), on ωB97X-D3(BJ) structures, with a shared spin–orbit shift and, unless the value is vertical, zero-point energy. A member may never have been made. Each ion has the lowest form that any start reached. Other isomers weren't searched for, and may lie lower. The check that follows covers only the members that are marked as within it. On 16 measured thresholds of dissociative ionisation (of halomethanes, three hydrides and three carbonyls), ωB97M-V is off by a mean of 0.25 eV (2.1%), which passes the limit of 3% that was set beforehand, as do its trends."], "members": [{"member": "e⁻ + VO(OMe) → VO⁺ + OCH3 + 2 e⁻", "ωB97M-V": 11.22, "PBE0-D3(BJ)": 11.17, "r²SCAN-D4": 11.27, "B2GP-PLYP-D3(BJ)": 11.22, "CCSD(T)": 11.38}, {"member": "e⁻ + NbO(OMe) → NbO⁺ + OCH3 + 2 e⁻", "ωB97M-V": 11.15, "PBE0-D3(BJ)": 11.23, "r²SCAN-D4": 11.55, "B2GP-PLYP-D3(BJ)": 11.37, "CCSD(T)": 11.42}, {"member": "e⁻ + TaO(OMe) → TaO⁺ + OCH3 + 2 e⁻", "note": "In ωB97M-V, TaO(OMe) is a mixture of spins (⟨S²⟩ is 0.18, against 0.00 for a pure singlet), and no energy is corrected for that.", "ωB97M-V": 12.62, "PBE0-D3(BJ)": 12.37, "r²SCAN-D4": 12.41, "B2GP-PLYP-D3(BJ)": 12.51, "CCSD(T)": 12.65}, {"member": "e⁻ + MoO(OMe) → MoO⁺ + OCH3 + 2 e⁻", "note": "The methods disagree on the spin of MoO⁺: the doublet is lower in ωB97M-V, by up to 0.10 eV. The relaxed MoO⁺ is taken as the quartet in every method.", "ωB97M-V": 11.99, "PBE0-D3(BJ)": 11.96, "r²SCAN-D4": 12.03, "B2GP-PLYP-D3(BJ)": 12.03, "CCSD(T)": 12.04}, {"member": "e⁻ + WO(OMe) → WO⁺ + OCH3 + 2 e⁻", "ωB97M-V": 12.35, "PBE0-D3(BJ)": 12.24, "r²SCAN-D4": 12.3, "B2GP-PLYP-D3(BJ)": 12.32, "CCSD(T)": 12.29}, {"member": "e⁻ + ReO(OMe) → ReO⁺ + OCH3 + 2 e⁻", "note": "The methods disagree on the spin of ReO⁺: the triplet is lower in B2GP-PLYP-D3(BJ), by up to 0.37 eV. The relaxed ReO⁺ is taken as the quintet in every method. The methods disagree on the spin of ReO⁺: the singlet is lower in B2GP-PLYP-D3(BJ), by up to 0.14 eV. The relaxed ReO⁺ is taken as the quintet in every method.", "ωB97M-V": 13.23, "PBE0-D3(BJ)": 12.9, "r²SCAN-D4": 13.0, "B2GP-PLYP-D3(BJ)": 13.54, "CCSD(T)": 13.09}, {"member": "e⁻ + PO(OMe) → PO⁺ + OCH3 + 2 e⁻", "ωB97M-V": 12.62, "PBE0-D3(BJ)": 12.75, "r²SCAN-D4": 12.73, "B2GP-PLYP-D3(BJ)": 12.64, "CCSD(T)": 12.68}], "agreement": {"margin": 0.05, "all methods": {"on_each_member's_sign": {"agree": 7, "disagree": 0}, "on_each_pair's_order": {"agree": 19, "disagree": 1, "too_close_to_tell": 1}}, "PBE0-D3(BJ) against ωB97M-V": {"on_each_member's_sign": {"agree": 7, "disagree": 0}, "on_each_pair's_order": {"agree": 19, "disagree": 1, "too_close_to_tell": 1}, "mean_difference": -0.08, "mean_absolute_difference_as_percent_of_the_mean_size": 1.2, "mean_absolute_difference_in_changes_between_members_as_percent_of_their_mean_size": 21.9}, "r²SCAN-D4 against ωB97M-V": {"on_each_member's_sign": {"agree": 7, "disagree": 0}, "on_each_pair's_order": {"agree": 19, "disagree": 1, "too_close_to_tell": 1}, "mean_difference": 0.0157, "mean_absolute_difference_as_percent_of_the_mean_size": 1.3, "mean_absolute_difference_in_changes_between_members_as_percent_of_their_mean_size": 27.2}, "B2GP-PLYP-D3(BJ) against ωB97M-V": {"on_each_member's_sign": {"agree": 7, "disagree": 0}, "on_each_pair's_order": {"agree": 19, "disagree": 1, "too_close_to_tell": 1}, "mean_difference": 0.0643, "mean_absolute_difference_as_percent_of_the_mean_size": 0.9, "mean_absolute_difference_in_changes_between_members_as_percent_of_their_mean_size": 18.6}, "CCSD(T) against ωB97M-V": {"on_each_member's_sign": {"agree": 7, "disagree": 0}, "on_each_pair's_order": {"agree": 19, "disagree": 0, "too_close_to_tell": 2}, "mean_difference": 0.0529, "mean_absolute_difference_as_percent_of_the_mean_size": 0.9, "mean_absolute_difference_in_changes_between_members_as_percent_of_their_mean_size": 17.6}}}, {"quantity": "the threshold at 0 K of dissociative attachment, with the electron on what remains, in eV", "methods_and_checks": ["A threshold is the least energy that an electron has to bring for the parts at rest, with no barrier or resonance calculated, and a negative one means that the step gives out energy. Single points in PySCF, in a triple-zeta basis with diffuse functions (quadruple zeta for CCSD(T)), on ωB97X-D3(BJ) structures, with a shared spin–orbit shift and, unless the value is vertical, zero-point energy. A member may never have been made. Each ion has the lowest form that any start reached. Other isomers weren't searched for, and may lie lower. Thresholds of attachment aren't checked against measurements."], "members": [{"member": "e⁻ + VO(OMe) → VO⁻ + OCH3", "note": "In the reference determinant of CCSD(T), VO⁻ is a mixture of spins (⟨S²⟩ is 2.18, against 2.00 for a pure triplet), which makes CCSD(T) and B2GP-PLYP-D3(BJ) less sure.", "ωB97M-V": 2.87, "PBE0-D3(BJ)": 2.79, "r²SCAN-D4": 2.82, "B2GP-PLYP-D3(BJ)": 3.04, "CCSD(T)": 2.9}, {"member": "e⁻ + NbO(OMe) → NbO⁻ + OCH3", "note": "In the reference determinant of B2GP-PLYP-D3(BJ), NbO⁻ is a mixture of spins (⟨S²⟩ is 2.24, against 2.00 for a pure triplet), which makes B2GP-PLYP-D3(BJ) less sure.", "ωB97M-V": 3.01, "PBE0-D3(BJ)": 3.04, "r²SCAN-D4": 3.21, "B2GP-PLYP-D3(BJ)": 3.24, "CCSD(T)": 2.97}, {"member": "e⁻ + TaO(OMe) → TaO⁻ + OCH3", "note": "In ωB97M-V, TaO(OMe) is a mixture of spins (⟨S²⟩ is 0.18, against 0.00 for a pure singlet), and no energy is corrected for that. Its own record has more doubts.", "ωB97M-V": 3.75, "PBE0-D3(BJ)": 3.62, "r²SCAN-D4": 3.76, "B2GP-PLYP-D3(BJ)": 3.96, "CCSD(T)": 3.79}, {"member": "e⁻ + MoO(OMe) → MoO⁻ + OCH3", "note": "The methods disagree on the spin of MoO⁻: the sextet is lower in PBE0-D3(BJ) and r²SCAN-D4, by up to 0.23 eV. The relaxed MoO⁻ is taken as the quartet in every method.", "ωB97M-V": 3.27, "PBE0-D3(BJ)": 3.41, "r²SCAN-D4": 3.48, "B2GP-PLYP-D3(BJ)": 3.59, "CCSD(T)": 3.39}, {"member": "e⁻ + WO(OMe) → WO⁻ + OCH3", "ωB97M-V": 3.29, "PBE0-D3(BJ)": 3.44, "r²SCAN-D4": 3.55, "B2GP-PLYP-D3(BJ)": 3.6, "CCSD(T)": 3.39}, {"member": "e⁻ + ReO(OMe) → ReO⁻ + OCH3", "ωB97M-V": 3.0, "PBE0-D3(BJ)": 2.99, "r²SCAN-D4": 3.16, "B2GP-PLYP-D3(BJ)": 3.3, "CCSD(T)": 3.06}, {"member": "e⁻ + PO(OMe) → PO⁻ + OCH3", "ωB97M-V": 3.27, "PBE0-D3(BJ)": 2.9, "r²SCAN-D4": 2.8, "B2GP-PLYP-D3(BJ)": 3.2, "CCSD(T)": 3.26}], "agreement": {"margin": 0.05, "all methods": {"on_each_member's_sign": {"agree": 7, "disagree": 0}, "on_each_pair's_order": {"agree": 14, "disagree": 2, "too_close_to_tell": 5}}, "PBE0-D3(BJ) against ωB97M-V": {"on_each_member's_sign": {"agree": 7, "disagree": 0}, "on_each_pair's_order": {"agree": 15, "disagree": 2, "too_close_to_tell": 4}, "mean_difference": -0.0386, "mean_absolute_difference_as_percent_of_the_mean_size": 4.1, "mean_absolute_difference_in_changes_between_members_as_percent_of_their_mean_size": 63.5}, "r²SCAN-D4 against ωB97M-V": {"on_each_member's_sign": {"agree": 7, "disagree": 0}, "on_each_pair's_order": {"agree": 14, "disagree": 2, "too_close_to_tell": 5}, "mean_difference": 0.0457, "mean_absolute_difference_as_percent_of_the_mean_size": 6.1, "mean_absolute_difference_in_changes_between_members_as_percent_of_their_mean_size": 83.3}, "B2GP-PLYP-D3(BJ) against ωB97M-V": {"on_each_member's_sign": {"agree": 7, "disagree": 0}, "on_each_pair's_order": {"agree": 15, "disagree": 1, "too_close_to_tell": 5}, "mean_difference": 0.21, "mean_absolute_difference_as_percent_of_the_mean_size": 7.2, "mean_absolute_difference_in_changes_between_members_as_percent_of_their_mean_size": 44.3}, "CCSD(T) against ωB97M-V": {"on_each_member's_sign": {"agree": 7, "disagree": 0}, "on_each_pair's_order": {"agree": 17, "disagree": 0, "too_close_to_tell": 4}, "mean_difference": 0.0429, "mean_absolute_difference_as_percent_of_the_mean_size": 1.8, "mean_absolute_difference_in_changes_between_members_as_percent_of_their_mean_size": 21.0}}}]}